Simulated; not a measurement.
{"formula": "Ca5Y3Se8", "space_group": "R-3m", "property": "optical response and colour of a metal", "method": {"name": "r²SCAN+rVV10", "program": "dft", "known_error": "In our tests on 21 metals, its reflectance near 633 nm missed the measured one by 4 percentage points in the median, but by 19 to 28 in copper, TiN and AuAl₂, and in an earlier test by 38 in VN."}, "notes": ["The spectrum is that of independent particles, without local fields or spin–orbit coupling. The free electrons' damping isn't calculated, but taken as 0.1 eV. The transitions between bands are smeared by 0.1 eV, and their lifetimes, which would smooth peaks and dips, are left out.", "A reflectance is a flat surface's at normal incidence, and the colour is that of its mirror reflection in daylight. They and ε are means over polarisations. The film is free-standing and has that mean ε, and the sunlight is AM1.5G. The sphere is far smaller than the wavelength, and a value for a range is a mean over photon energy. The dip is the lowest clear local minimum from 390 to 750 nm, and its place is only rough.", "The lowest plasmon is taken as the first energy at which ε₁ rises through zero with an ε₂ under 2, or under 5 if that zero is sharp. The strongest peak of energy loss can lie far higher."], "structure": {"cell": {"a": 8.214, "c": 20.277}, "sites": [["Ca", "3a", 0, 0, 0], ["Ca", "3b", 0, 0, 0.5], ["Ca", "9d", 0.5, 0, 0.5], ["Y", "9e", 0.5, 0, 0], ["Se", "6c", 0, 0, 0.2512], ["Se", "18h", 0.1656, 0.8344, 0.5845]], "relaxed_in": "r²SCAN+rVV10", "starting_structure": "a calculated one from the Alexandria database"}, "values": {"unscreened_plasma_energy_of_free_electrons_eV": 3.85, "least_unscreened_plasma_energy_over_polarisations_eV": 3.51, "polarisation_of_plasmon_and_onset": "across c", "lowest_plasmon_eV": 1.75, "interband_onset_eV": null, "width_of_clear_window_above_plasmon_eV": 1.85, "reflectance_percent": {"450 nm": 12, "550 nm": 7, "633 nm": 4, "650 nm": 4}, "permittivity_at_633_nm": {"ε1": 1.4, "ε2": 0.98}, "dip_in_reflectance": {"wavelength_nm": 640, "reflectance_percent": 4}, "interband_ε2": {"0.5 eV": 9.3, "0.75 eV": 2.4, "1 eV": 2.5, "1.25 eV": 1.8, "1.5 eV": 1.2, "2 eV": 0.79, "3 eV": 0.61, "5 eV": 5.4}, "colour_CIELAB": {"L*": 31, "a*": 0, "b*": -17, "C*": 17}, "sunlight_absorbed_by_an_opaque_piece_percent": 61, "daylight_through_a_10_nm_film_percent": 90, "width_of_hyperbolic_range_eV": 0.0, "absorption_of_a_small_sphere_in_water_um2_per_um3": {"400 to 700 nm": 5.1, "700 to 1350 nm": 32}, "mean_interband_ε2_from_800_to_2500_nm": 2.6}, "ground_state": {"method": "r²SCAN+rVV10", "program": "dft", "energy_above_hull_meV_per_atom": 15, "magnetic_order": "none"}, "notes_on_the_results": {"notes": ["The free electrons' plasma energy is 3.85 eV (4.0 across c and 3.5 along c). The plasmon is given for light polarised across c, where the crystal conducts best. With the transitions between bands, the lowest plasmon lies at 1.75 eV, where that polarisation's ε₁ rises through zero and ε₂, with the free electrons' part, is 0.72. By axis, the lowest plasmons are: 1.75 eV across c and none under 8 eV (a zero at 1.67 eV is too damped) along c.", "Up to 8 eV, the mean ε₂ of the transitions between bands has local peaks of 12 at 0.4 eV and 8.6 at 6.5 eV. For light polarised across c, the ε₂ of the transitions between bands is already over 1 at 0.3 eV, the lowest energy that is looked at, so no onset is given. But it falls under 1 higher up. Counting only energies below 5 eV, it stays there longest from 1.16 eV, and that stretch ends at 3.60 eV. It stays under 1 from the plasmon up to 3.60 eV, which is a clear window of 1.85 eV.", "At 633 nm, depending on the polarisation, it reflects 2% across c and 8% along c, a contrast of 5 points by the unrounded values.", "Between 0.5 and 5 eV, a small sphere of it in water absorbs with its most prominent peak at 1.41 eV, where its cross-section for each volume is 96 μm² per μm³ and ε is −3.4 + 1.2i for the polarisation that absorbs most. The sphere's plasmon needs ε₁ near −3.5 and a small ε₂.", "From 7.25 eV to 7.73 eV, ε₁ is negative for one polarisation and positive for another, and that is the widest of several such stretches. But to count as hyperbolic it has to be larger in size than ε₂ in both, and no such range is 0.05 eV wide. Within that stretch it comes nearest at 7.60 eV, where ε is −0.33 + 5.9i across c and 0.23 + 6.6i along c."]}, "run_times": {"this_property": ["r²SCAN+rVV10 single point with independent-particle optics (16 atoms, 196 k-points, 257 bands, k·p interpolation between the k-points): 75 s on 16 vCPUs (AMD EPYC)."]}}